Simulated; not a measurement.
{"formula": "Ag3CrO6", "space_group": "Cmc2_1", "property": "magnetic moments under pressure", "method": {"name": "r²SCAN, from cells of slightly less and more volume with the shape and atoms relaxed, at 0 K", "program": "dft", "known_error": "In our tests of r²SCAN on three strongly magnetic metals, the net moment's fall with pressure was within 12% of the measured one in two of them, but three times too small in YFe₂, and in 29 crystals whose d ln m/d ln V was 1 or more, another meta-GGA found no magnetic order in half, and typically differed by a factor of two in the rest."}, "notes": ["The remaining notes are on the crystal's structure and ground state.", "Without a U, r²SCAN can turn an insulating oxide or halide with moments into a metal.", "r²SCAN can give a metal moments that are too large, or that the real one lacks, and can choose the wrong order."], "caution": "The crystal's structure or ground state is in some doubt; see the notes after the results.", "values": {"log_moment_slope_with_log_volume": 0.02, "hydrostatic_bulk_modulus_GPa": 49.3}, "structure": {"cell": {"a": 8.922, "b": 10.504, "c": 5.876}, "sites": [["Ag", "4a", 0, 0.0161, 0], ["Ag", "8b", 0.1913, 0.3707, 0.1017], ["Cr", "4a", 0, 0.3328, 0.639], ["O", "4a", 0, 0.2785, 0.9087], ["O", "4a", 0, 0.491, 0.6435], ["O", "8b", 0.1504, 0.2821, 0.5054], ["O", "8b", 0.1522, 0.0033, 0.2503]], "relaxed_in": "r²SCAN", "starting_structure": "a calculated one from the Alexandria database"}, "ground_state": {"method": "r²SCAN", "program": "dft", "energy_above_hull_meV_per_atom": 74, "magnetic_order": "ferromagnetic"}, "notes_on_the_results": {"notes": ["With 2% less and more volume (steps of 0.02 in ln V), and the shape and atoms relaxed, in the same magnetic order, the pressure changes by +1.04 and −0.93 GPa, which is a bulk modulus of 49.3 GPa. Each 1% of volume changes a by 0.11%, b by 0.58% and c by 0.31%.", "The integral of the spin density's size, which is 0.12 μB per atom, changes by −0.10% when squeezed and by −0.03% when stretched, so d ln m/d ln V is 0.02. The net moment changes by −0.001 and 0.000 μB per formula unit.", "The remaining notes are on the crystal's structure and ground state.", "The crystal's relaxation moved far from the starting structure."]}, "run_times": {"this_property": ["r²SCAN relaxation in a fixed cell, 6 runs (20 atoms, 336 k-points, spin-polarised): from 93 s (4 steps) to 3.3 min (3 steps) on 16 vCPUs, summing to 13 min."]}}